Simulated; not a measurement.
{"formula": "BaSiF6", "space_group": "R-3m", "property": "point defect", "of": {"defect": "Ba vacancy"}, "method": {"name": "r²SCAN supercell at one k-point, searched from several starting structures in PBEsol, corrected for its size, and set against HSE06's band edges", "program": "VASP 6.6.1, with our DFT code for the band edges and the permittivity, and pydefect 0.10.1 for the correction", "known_error": "This sort of defect wasn't checked systematically, but donors' levels deeper than 0.1 eV were 0.4 eV from measured ones on average, and anion vacancies' 0.6 eV; formation energies were 0.5 eV off for Schottky and Frenkel pairs, nearly all in halides, and a like calculation of neutral oxygen vacancies was 0.8 eV off."}, "notes": ["Charges from +2 to −2 were calculated, in a supercell of 64 atoms whose images lie 9.5 Å apart. There, at one mean-value k-point, away from Γ, VASP relaxed 19 defect structures with PBEsol, and then, with r²SCAN, the best at each charge that the defect held. A relaxation stops, often at its first step in the second functional, once it is predicted to gain under 4 meV more in the first or 8 meV in the second, and that gain is counted. One that runs out of steps may have up to 50 meV left. The size correction (after Kumagai and Oba) uses a static permittivity of 7.1 to 7.4 by axis.", "The remaining notes are on the crystal's structure and ground state.", "The gap of a halide in r²SCAN is typically 25 to 35% too narrow, by our tests."], "caution": "Some of these results are doubtful; see the notes after them.", "values": {"stable_charges": null, "transition_levels": null, "formation_energy_with_fermi_level_at_valence_band_top_eV": null, "formation_energy_with_fermi_level_in_mid_gap_eV": null}, "structure": {"cell": {"a": 7.199, "c": 6.981}, "sites": [["Ba", "3a", 0, 0, 0], ["Si", "3b", 0, 0, 0.5], ["F", "18h", 0.1099, 0.8901, 0.643]], "relaxed_in": "r²SCAN", "starting_structure": "a measured one from the Crystallography Open Database"}, "ground_state": {"method": "r²SCAN", "program": "our DFT code", "energy_above_hull_meV_per_atom": 0, "magnetic_order": "none"}, "notes_on_the_results": {"notes": ["The band edges are HSE06's, by our DFT code, 10.2 eV apart. Aligned by the mean electrostatic potential, HSE06's valence-band top lies 1.15 eV below r²SCAN's, and its conduction-band bottom 0.25 eV above r²SCAN's, whose gap is 8.77 eV with the supercell's settings. Unless it is said below, a deep level stays put while those edges move, so its depth changes by that edge's shift.", "The defect's levels aren't settled, since at a charge of 0 a run didn't finish or didn't settle.", "The study goes on without counting those runs of the defect, so none of the numbers below is settled. As the Fermi level rises through the gap, the defect's charge goes from 0 to −1, then −2. (0/−1) isn't settled: at a charge of 0, a state that holds its hole may be missing. (−1/−2) lies 2.92 eV above the valence-band top and 7.25 eV below the conduction-band bottom: its hole traps itself on a pair of F that were 2.44 Å apart. That comes from the closed shell's own orbital, counted from the band edge, which avoids the self-interaction that spreads such a carrier. This level moves with that edge, so HSE06's shift is no part of its depth. It isn't known whether the defect can turn positive.", "At a charge of −2, its 12 nearest F (at first 2.79 to 2.84 Å away) move about 0.1 Å outwards. At a charge of −1 the defect has the trapped hole. It is shared by two F, which close from 2.44 to 1.96 Å and hold 49% of its orbital each.", "Formation energy, not settled: −2.89 eV with the Fermi level in mid-gap (4.11 eV or less at the valence-band top and −13.05 eV at the conduction-band bottom), under the conditions of growth that favour the defect most, with a chemical potential, counted from the element at 0 K, of −11.64 eV for Ba, in equilibrium with F₂ gas at 1000 K and 1 bar and solid SiF₄ from the Materials Project. Under the conditions that favour it least, it costs 8.18 eV more. Where the energy is below zero, the defect would form until it had moved the Fermi level.", "At a charge of −1 the defect can capture an electron from the conduction-band bottom, which frees 7.25 eV. Its luminescence isn't settled, since its levels aren't, so these numbers are only for information. The atoms then move, by 4.8 amu^½ Å in mass-weighted distance, and give 2.68 eV to phonons, so the emission peaks at 4.57 eV. Of that relaxation, 0.68 eV is the correction for the cell's size, mostly for the ions' polarisation beyond it. The motion and its forces are only those within the cell. By the forces that set off that motion, the phonons' mean energy is 66 meV, and so the Huang–Rhys factor is 41. That makes the band 0.99 eV wide at half its height in the cold, and 1.07 eV at 300 K. The two states' parabolas cross 1.9 eV up, which is the classical barrier to capture without light. Any error in HSE06's gap passes into these energies.", "At a charge of +2 and 0 at least one starting structure didn't settle, or rearranged the whole cell, and is left out. At a charge of 0 or above, the vacancy's holes can bond the anions around it in many ways. So further starting structures brought those anions together, or moved one towards the empty site. The most promising new structures, if any, were also relaxed in r²SCAN, and count where it finds them clearly lower. A still lower one isn't ruled out.", "These further numbers aren't settled. By r²SCAN's own states, at 0 and −2, without the trapped one, (0/−2) lies 1.24 eV above the valence-band top."]}, "run_times": {"this_property": ["Our DFT code, r²SCAN single point (8 atoms, 100 k-points): 5 s on 4 vCPUs (AMD EPYC).", "Our DFT code, HSE06 single point (8 atoms, 54 k-points): 10 s on 16 vCPUs (AMD EPYC).", "Our DFT code, r²SCAN single point with band energies (8 atoms, 160 k-points, bands at 4 k-points): 6 s on 4 vCPUs (AMD EPYC).", "Our DFT code, r²SCAN DFPT Γ-point phonons, permittivity and Born charges with their ground state (8 atoms, 100 k-points, further k-points of its own for the field's response): 11 s on 16 vCPUs (AMD EPYC).", "pydefect, finite-size charge corrections, 17 runs: 2 to 3 s each on 4 vCPUs (AMD EPYC), summing to 41 s.", "Its runs, timed or not, include those on the perfect crystal, and any on an element, but not those behind its hull of competing phases."]}}